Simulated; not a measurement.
{"material": "amorphous Sn₀.₆Nb₀.₄O₂.₂ on monolayer WS₂", "family": "amorphous insulators on monolayer channels", "design": {"channel": "WS2", "host": "Sn", "guest": "Nb", "share": 0.4, "nitrogen": 0}, "what": "one periodic stack of amorphous Sn₀.₆Nb₀.₄O₂.₂ and monolayer WS₂, with two interfaces", "formula": "Nb14Sn21W12H8O81S24", "method": "A stack is periodic, with one perfect trigonal prismatic sheet of 12 formula units between the two faces of a film of the insulator. The film was melted and quenched alone by the learned potential PET-MAD, with every mass set to 25 u, and four hydrogens on each face, which extra anions balance (two H₂O in an oxide). Restraints kept it within 21 Å, the anions apart, and each hydrogen on an anion near its face. That potential, with D3's dispersion, laid the sheet on the film and set the stack's height. Then r²SCAN+rVV10 relaxed its atoms for up to about eight steps at Γ, and r²SCAN at one other k-point lined up the sheet and the film's middle by the potentials at their atoms. The insulator's edges are medians over 6 cells of the glass alone, which PET-MAD quenched and r²SCAN relaxed. They are from PBE0 with 1/ε∞ of exact exchange, in one snapshot of PET-MAD's zero-point and 300 K vibrations. The sheet is cut from the 2H crystal, as r²SCAN+rVV10 relaxes that. Its edges are the free sheet's in HSE06, each moved as spin–orbit coupling moves r²SCAN's. The code is our DFT code, but for the crystal, the spin–orbit shifts and the glass's ε∞, which are VASP's.", "check_against_measurements": {"summary": "This method failed its check, against 20 barriers for holes by photoemission on MoS₂ and WS₂ of one or more layers. A change of insulator was 1.31 eV off (root mean square), where 0.5 was allowed and predicting no change gives 1.28. The values were 1.0 eV off, and the worst, one each of TiO₂ and ZnO, 2.5 eV. Three changes of channel on silica were 0.95 eV off, against 0.57. Six conduction edges by internal photoemission were from 0.4 eV too low to 1.4 eV too high. These figures are from before hydrogen was tethered to the anions in the melt. The channel's gap, which the barrier for electrons subtracts, is unchecked, as are the density, the permittivity and the bonds.", "properties": {}}, "caveats": ["The barriers rest on the dipoles of the film's faces, which the potential and the assumed amount of hydrogen set, and the standard errors leave that out. The potential feels no long-range field, and nothing keeps a film unpolarised. So a stack's barriers are for the film's middle, between faces whose own can differ by 2 eV. An insulator that is grown on a sheet may meet it quite differently, and its screening of the sheet's gap isn't included.", "A stack has a gap if r²SCAN gives it over 0.3 eV at its one k-point. The others are averaged in, and the mean is unsound if they are the majority.", "By our own rule, a cell is partly crystallised if its cations' strongest Bragg peak is over half a perfect crystal's. Glassy ones have 0.15 to 0.4 of it, and some lie between.", "The hybrid's gaps of these glasses can miss those of real films by about 2 eV either way. Silica's is 9.9 eV against a measured 8.9 (Afanas'ev and Stesmans, 2000).", "The quick quench leaves defects in some films, such as molecules of water, or silicon with under four anions."], "this_stack": {"electron_barrier_ev": -0.163, "hole_barrier_ev": 2.399, "r2scan_gap_at_one_k_point_ev": 0.242}, "mean_of_all_stacks": {"electron_barrier_ev": -0.591, "hole_barrier_ev": 2.825, "percent_with_a_gap": 87.5}, "partly_crystallised": false, "strongest_bragg_peak_of_the_cations": 0.305, "closest_pair_across_without_hydrogen": {"atoms": "S–O", "angstrom": 2.73}, "hydrogens_on_no_anion": 0, "oxygens_with_two_or_more_hydrogens": 1, "quench_ps": 15.3, "structure_from_learned_potential": {"lattice_angstrom": [[10.97, 0.0, 0.0], [-5.485, 9.5, 0.0], [0.0, 0.0, 24.149]], "sites_fractional": [["W", 0.1695, 0.6547, 0.0425], ["S", 0.8355, 0.3214, 0.9778], ["S", 0.8368, 0.3218, 0.1074], ["W", 0.336, 0.9879, 0.0428], ["S", 0.0019, 0.6534, 0.9783], ["S", 0.0033, 0.6551, 0.1074], ["W", 0.1697, 0.1558, 0.0425], ["S", 0.837, 0.8218, 0.9778], ["S", 0.8375, 0.8222, 0.1059], ["W", 0.3365, 0.4884, 0.0427], ["S", 0.0031, 0.1549, 0.9774], ["S", 0.0027, 0.1552, 0.1071], ["W", 0.5026, 0.8216, 0.0426], ["S", 0.1707, 0.4886, 0.9776], ["S", 0.1699, 0.4887, 0.1073], ["W", 0.5023, 0.3216, 0.0427], ["S", 0.1691, 0.9875, 0.9785], ["S", 0.1687, 0.9889, 0.107], ["W", 0.6693, 0.6553, 0.0422], ["S", 0.3363, 0.322, 0.9781], ["S", 0.3363, 0.3223, 0.1076], ["W", 0.8371, 0.989, 0.0423], ["S", 0.5023, 0.6551, 0.978], ["S", 0.5034, 0.6558, 0.1072], ["W", 0.6694, 0.1562, 0.043], ["S", 0.3365, 0.8221, 0.9779], ["S", 0.336, 0.8214, 0.1073], ["W", 0.8362, 0.4877, 0.043], ["S", 0.5022, 0.1546, 0.9781], ["S", 0.5024, 0.1557, 0.1075], ["W", 0.0032, 0.8208, 0.0424], ["S", 0.6693, 0.4882, 0.9778], ["S", 0.6696, 0.4892, 0.107], ["W", 0.0031, 0.3219, 0.0423], ["S", 0.6702, 0.99, 0.9791], ["S", 0.67, 0.9896, 0.1068], ["O", 0.488, 0.6192, 0.5889], ["Sn", 0.9185, 0.6392, 0.8108], ["Nb", 0.803, 0.3124, 0.3105], ["O", 0.0493, 0.8696, 0.6502], ["O", 0.8978, 0.4579, 0.643], ["O", 0.0884, 0.5627, 0.5514], ["O", 0.0194, 0.8206, 0.7681], ["O", 0.3894, 0.2178, 0.476], ["O", 0.7164, 0.0315, 0.6267], ["O", 0.253, 0.969, 0.5502], ["Sn", 0.9203, 0.828, 0.3583], ["O", 0.4367, 0.4581, 0.8559], ["Sn", 0.6479, 0.9619, 0.2518], ["O", 0.3465, 0.0156, 0.3338], ["O", 0.9155, 0.9839, 0.3999], ["Sn", 0.0096, 0.9577, 0.7125], ["Sn", 0.8061, 0.8752, 0.4702], ["O", 0.3876, 0.2216, 0.2435], ["O", 0.6389, 0.2743, 0.6824], ["Sn", 0.6803, 0.979, 0.7097], ["Nb", 0.1824, 0.0549, 0.505], ["Sn", 0.6793, 0.5215, 0.397], ["O", 0.4969, 0.9801, 0.2155], ["O", 0.2488, 0.7531, 0.6475], ["Sn", 0.4146, 0.396, 0.2853], ["O", 0.0503, 0.7886, 0.8702], ["O", 0.1657, 0.3656, 0.8127], ["Sn", 0.3931, 0.1525, 0.3979], ["O", 0.6646, 0.8282, 0.889], ["Sn", 0.221, 0.8061, 0.3875], ["Sn", 0.4423, 0.5668, 0.6692], ["Nb", 0.7462, 0.8304, 0.826], ["O", 0.8061, 0.1986, 0.3699], ["O", 0.2384, 0.3873, 0.2606], ["O", 0.5756, 0.5295, 0.2382], ["O", 0.6107, 0.1961, 0.2842], ["O", 0.7131, 0.851, 0.2037], ["O", 0.5067, 0.8778, 0.5485], ["O", 0.269, 0.6739, 0.3382], ["Sn", 0.8319, 0.1656, 0.5556], ["O", 0.5576, 0.1502, 0.4335], ["O", 0.7189, 0.4264, 0.4629], ["O", 0.5653, 0.9497, 0.3287], ["Nb", 0.4748, 0.7343, 0.3561], ["O", 0.2405, 0.93, 0.2249], ["Nb", 0.1274, 0.508, 0.4856], ["O", 0.8184, 0.1911, 0.7281], ["Nb", 0.1976, 0.5355, 0.7807], ["Nb", 0.4159, 0.0715, 0.26], ["O", 0.9358, 0.9584, 0.8474], ["O", 0.2214, 0.9793, 0.4287], ["O", 0.5418, 0.4001, 0.5508], ["O", 0.3536, 0.5757, 0.7403], ["O", 0.5762, 0.5028, 0.6886], ["O", 0.7878, 0.4175, 0.2302], ["Nb", 0.8174, 0.3554, 0.7092], ["Nb", 0.9881, 0.2001, 0.4187], ["O", 0.3469, 0.1149, 0.6541], ["O", 0.1206, 0.1813, 0.4555], ["Sn", 0.4434, 0.9058, 0.802], ["Nb", 0.6198, 0.8403, 0.5843], ["O", 0.6077, 0.8632, 0.7863], ["Sn", 0.0126, 0.1289, 0.26], ["O", 0.0016, 0.2942, 0.5986], ["O", 0.8816, 0.9004, 0.2878], ["O", 0.1933, 0.1898, 0.562], ["O", 0.8104, 0.4663, 0.7667], ["Nb", 0.1513, 0.2647, 0.624], ["Sn", 0.2961, 0.2884, 0.8148], ["Sn", 0.2433, 0.9228, 0.6311], ["O", 0.749, 0.6581, 0.8267], ["O", 0.0266, 0.5415, 0.8374], ["O", 0.3114, 0.3348, 0.6737], ["O", 0.2344, 0.4816, 0.6341], ["O", 0.3942, 0.5317, 0.3444], ["O", 0.5702, 0.7861, 0.6656], ["O", 0.1427, 0.0912, 0.7705], ["O", 0.6249, 0.8137, 0.4071], ["O", 0.2883, 0.7114, 0.8171], ["Sn", 0.4894, 0.5375, 0.5152], ["O", 0.2269, 0.1383, 0.8739], ["O", 0.0657, 0.2226, 0.3409], ["O", 0.7268, 0.6567, 0.3294], ["O", 0.872, 0.6938, 0.2192], ["O", 0.7749, 0.4378, 0.3517], ["O", 0.0627, 0.779, 0.3404], ["O", 0.418, 0.8502, 0.4111], ["Nb", 0.589, 0.2905, 0.5064], ["O", 0.8149, 0.9751, 0.5479], ["O", 0.3066, 0.9851, 0.8077], ["O", 0.0301, 0.119, 0.6663], ["O", 0.1352, 0.6553, 0.4447], ["O", 0.5065, 0.9905, 0.7282], ["Sn", 0.1711, 0.4524, 0.3271], ["O", 0.8286, 0.7163, 0.4282], ["O", 0.5203, 0.5134, 0.4373], ["O", 0.8205, 0.9135, 0.7374], ["Sn", 0.6274, 0.0234, 0.4067], ["O", 0.1021, 0.4105, 0.4059], ["O", 0.9998, 0.9215, 0.5026], ["O", 0.681, 0.2148, 0.5456], ["O", 0.6609, 0.7341, 0.5196], ["Nb", 0.7219, 0.7178, 0.2509], ["O", 0.4314, 0.2534, 0.7736], ["O", 0.8256, 0.1439, 0.2584], ["O", 0.4805, 0.3314, 0.3532], ["O", 0.9943, 0.425, 0.2922], ["O", 0.5194, 0.9815, 0.8761], ["O", 0.5612, 0.7537, 0.2847], ["O", 0.7852, 0.0633, 0.4593], ["O", 0.0692, 0.5028, 0.7231], ["O", 0.965, 0.3048, 0.4888], ["Nb", 0.1149, 0.9652, 0.837], ["Sn", 0.47, 0.2927, 0.6935], ["Sn", 0.1028, 0.5553, 0.6344], ["O", 0.2987, 0.5168, 0.4974], ["H", 0.8453, 0.5198, 0.2266], ["H", 0.692, 0.3987, 0.2253], ["H", 0.2421, 0.8553, 0.2046], ["H", 0.969, 0.767, 0.2239], ["H", 0.5773, 0.9399, 0.8851], ["H", 0.5313, 0.4875, 0.8436], ["H", 0.0902, 0.6089, 0.8643], ["H", 0.3592, 0.0812, 0.7908]]}, "structure_after_r2scan": {"lattice_angstrom": [[10.97, 0.0, 0.0], [-5.485, 9.5, 0.0], [0.0, 0.0, 24.149]], "sites_fractional": [["W", 0.1436, 0.6105, 0.0436], ["S", 0.8102, 0.2761, 0.9793], ["S", 0.8103, 0.2772, 0.109], ["W", 0.31, 0.944, 0.0439], ["S", 0.9768, 0.6098, 0.9787], ["S", 0.9772, 0.6102, 0.1081], ["W", 0.1436, 0.1115, 0.0442], ["S", 0.8105, 0.7778, 0.9782], ["S", 0.8103, 0.7752, 0.1074], ["W", 0.3113, 0.4444, 0.0442], ["S", 0.9775, 0.1112, 0.9789], ["S", 0.9777, 0.1105, 0.1093], ["W", 0.4777, 0.7778, 0.044], ["S", 0.144, 0.4434, 0.979], ["S", 0.1442, 0.4448, 0.1088], ["W", 0.4762, 0.2775, 0.0441], ["S", 0.1439, 0.945, 0.9791], ["S", 0.1424, 0.9435, 0.1085], ["W", 0.6433, 0.6111, 0.0431], ["S", 0.3102, 0.2779, 0.9793], ["S", 0.3102, 0.2778, 0.1092], ["W", 0.8111, 0.9438, 0.0442], ["S", 0.4762, 0.6108, 0.9788], ["S", 0.4783, 0.6116, 0.109], ["W", 0.6424, 0.1113, 0.0446], ["S", 0.311, 0.7779, 0.979], ["S", 0.31, 0.7771, 0.1085], ["W", 0.8104, 0.443, 0.0437], ["S", 0.4766, 0.1112, 0.9793], ["S", 0.4753, 0.1109, 0.109], ["W", 0.9771, 0.7769, 0.0432], ["S", 0.6432, 0.4432, 0.9788], ["S", 0.6438, 0.4446, 0.1082], ["W", 0.9775, 0.2771, 0.0444], ["S", 0.6447, 0.9463, 0.9807], ["S", 0.6443, 0.9445, 0.1087], ["O", 0.5002, 0.6362, 0.5868], ["Sn", 0.8879, 0.6309, 0.8077], ["Nb", 0.8429, 0.3586, 0.3097], ["O", 0.023, 0.8498, 0.6508], ["O", 0.876, 0.4505, 0.6345], ["O", 0.098, 0.5643, 0.55], ["O", 0.9923, 0.8125, 0.7663], ["O", 0.399, 0.2163, 0.4791], ["O", 0.6986, 0.0453, 0.6257], ["O", 0.2423, 0.9763, 0.5526], ["Sn", 0.0052, 0.8945, 0.367], ["O", 0.3988, 0.4453, 0.8528], ["Sn", 0.6992, 0.9909, 0.2511], ["O", 0.3878, 0.0387, 0.3365], ["O", 0.9341, 0.0167, 0.3989], ["Sn", 0.9831, 0.9484, 0.71], ["Sn", 0.818, 0.9047, 0.4688], ["O", 0.4403, 0.2511, 0.2357], ["O", 0.607, 0.2715, 0.6761], ["Sn", 0.6579, 0.9841, 0.7105], ["Nb", 0.1993, 0.0915, 0.5116], ["Sn", 0.7584, 0.5832, 0.405], ["O", 0.5405, 0.0039, 0.2211], ["O", 0.227, 0.7421, 0.6449], ["Sn", 0.4396, 0.4146, 0.2771], ["O", 0.0116, 0.7717, 0.8686], ["O", 0.1374, 0.3598, 0.8069], ["Sn", 0.3891, 0.1757, 0.3975], ["O", 0.6237, 0.7998, 0.8866], ["Sn", 0.2599, 0.8309, 0.3877], ["Sn", 0.4334, 0.5873, 0.667], ["Nb", 0.7133, 0.8174, 0.8246], ["O", 0.8449, 0.249, 0.3704], ["O", 0.2435, 0.3729, 0.2556], ["O", 0.6249, 0.5604, 0.2445], ["O", 0.6523, 0.2218, 0.2884], ["O", 0.7907, 0.8952, 0.2124], ["O", 0.4922, 0.8786, 0.5452], ["O", 0.3066, 0.698, 0.3437], ["Sn", 0.832, 0.1859, 0.5648], ["O", 0.5836, 0.2129, 0.4219], ["O", 0.7887, 0.4691, 0.4656], ["O", 0.6339, 0.9787, 0.3316], ["Nb", 0.518, 0.7691, 0.3545], ["O", 0.2847, 0.952, 0.2298], ["Nb", 0.1561, 0.5305, 0.4842], ["O", 0.7924, 0.1952, 0.7249], ["Nb", 0.1731, 0.5305, 0.7764], ["Nb", 0.4579, 0.1003, 0.2619], ["O", 0.9009, 0.9431, 0.847], ["O", 0.208, 0.9961, 0.4189], ["O", 0.5652, 0.4223, 0.5483], ["O", 0.3351, 0.5854, 0.7367], ["O", 0.5331, 0.4851, 0.6815], ["O", 0.8289, 0.446, 0.2276], ["Nb", 0.7887, 0.3559, 0.7015], ["Nb", 0.0101, 0.2254, 0.4226], ["O", 0.2962, 0.1052, 0.6585], ["O", 0.1577, 0.2164, 0.4516], ["Sn", 0.4149, 0.8985, 0.8016], ["Nb", 0.6139, 0.8549, 0.5809], ["O", 0.5835, 0.865, 0.7848], ["Sn", 0.0559, 0.1702, 0.2669], ["O", 0.0011, 0.3081, 0.6084], ["O", 0.9908, 0.9694, 0.291], ["O", 0.2193, 0.2254, 0.5665], ["O", 0.7844, 0.4703, 0.7566], ["Nb", 0.1481, 0.2617, 0.6325], ["Sn", 0.2606, 0.274, 0.8118], ["Sn", 0.219, 0.9122, 0.6323], ["O", 0.7152, 0.6444, 0.8212], ["O", 0.9915, 0.5255, 0.8291], ["O", 0.2585, 0.309, 0.6956], ["O", 0.239, 0.4827, 0.6312], ["O", 0.4193, 0.5556, 0.3312], ["O", 0.5559, 0.8005, 0.6622], ["O", 0.109, 0.0805, 0.7697], ["O", 0.6341, 0.7788, 0.409], ["O", 0.2593, 0.7034, 0.8149], ["Sn", 0.5135, 0.5571, 0.5134], ["O", 0.1895, 0.1262, 0.8723], ["O", 0.1007, 0.2576, 0.344], ["O", 0.8002, 0.725, 0.3351], ["O", 0.9257, 0.7227, 0.2288], ["O", 0.8014, 0.478, 0.348], ["O", 0.0899, 0.7814, 0.3444], ["O", 0.4673, 0.8969, 0.4087], ["Nb", 0.6226, 0.3332, 0.4974], ["O", 0.8035, 0.9972, 0.5456], ["O", 0.2744, 0.9719, 0.8073], ["O", 0.001, 0.094, 0.6541], ["O", 0.1834, 0.6943, 0.4503], ["O", 0.4779, 0.9883, 0.7275], ["Sn", 0.2053, 0.4782, 0.3299], ["O", 0.8904, 0.7713, 0.4355], ["O", 0.5705, 0.4933, 0.4429], ["O", 0.7959, 0.9123, 0.7342], ["Sn", 0.6549, 0.0868, 0.4004], ["O", 0.1186, 0.4377, 0.4071], ["O", 0.0108, 0.9786, 0.5065], ["O", 0.691, 0.2346, 0.5367], ["O", 0.6743, 0.7557, 0.5173], ["Nb", 0.7735, 0.7442, 0.2579], ["O", 0.4076, 0.2415, 0.7767], ["O", 0.8753, 0.178, 0.258], ["O", 0.4445, 0.3269, 0.3471], ["O", 0.0366, 0.4621, 0.2928], ["O", 0.4901, 0.9651, 0.8764], ["O", 0.6103, 0.7838, 0.2839], ["O", 0.7903, 0.0804, 0.4522], ["O", 0.0465, 0.4926, 0.7165], ["O", 0.9905, 0.3174, 0.4917], ["Nb", 0.0803, 0.9517, 0.8365], ["Sn", 0.4366, 0.2797, 0.6972], ["Sn", 0.0863, 0.5379, 0.6322], ["O", 0.3285, 0.5364, 0.4908], ["H", 0.8786, 0.5502, 0.2264], ["H", 0.7326, 0.4139, 0.2172], ["H", 0.2845, 0.8733, 0.2119], ["H", 0.0231, 0.791, 0.2375], ["H", 0.538, 0.9123, 0.8851], ["H", 0.495, 0.4743, 0.8426], ["H", 0.0487, 0.5813, 0.8599], ["H", 0.3294, 0.0695, 0.7924]]}, "definitions": "The barrier for holes is the channel's valence edge less the insulator's, and that for electrons is the insulator's conduction edge less the channel's. By our own rule, the glass's valence edge passes over one filled level for every 20 anions, which in oxides usually puts it 0.2 to 0.7 eV under the highest, and with nitrogen can put it further. Its conduction edge passes over up to as many empty levels that are spread over fewer than ten atoms.", "run_times": ["r²SCAN and HSE06 on the channel in our DFT code, 2 runs (3 to 12 atoms): 22 to 28 s each on 16 vCPUs (AMD EPYC, Intel Xeon).", "melt, quench and vibrations of the glass with PET-MAD, 6 runs (112 atoms): 1,135 to 2,497 s each on 4 vCPUs (AMD EPYC, Intel Xeon).", "r²SCAN relaxation of the glass in our DFT code, 6 runs (112 atoms): 429 to 969 s each on 16 vCPUs (AMD EPYC, Intel Xeon).", "levels of the glass in our DFT code, once with HSE06 and twice with dielectric-dependent PBE0, 6 runs (112 atoms): 413 to 642 s each on 16 vCPUs (AMD EPYC).", "melt and quench of the film with PET-MAD, 16 runs (124 atoms): 778 to 4,489 s each on 4 vCPUs (AMD EPYC, Intel Xeon).", "relaxation of the sheet on the film with PET-MAD and D3, 16 runs (160 atoms): 489 to 1,109 s each on 4 vCPUs (AMD EPYC).", "r²SCAN+rVV10 relaxation of the stack in our DFT code, 16 runs (160 atoms): 60 to 154 s each on 16 vCPUs (AMD EPYC, Intel Xeon)."]}